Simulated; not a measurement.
{"material": "amorphous In₁₈Ge₁₄Se₆₈", "family": "selector and phase-change alloys", "design": {"base": "Se", "second": "Ge", "second_percent": 14, "third": "In", "third_percent": 18, "fourth": null, "fourth_percent": 0}, "nominal_atomic_percent": {"Ge": 14.0, "In": 18.0, "Se": 68.0}, "method": "One cell of this glass, which learned potentials quenched from the melt and DFT then relaxed. One cell's values scatter about the glass's. The melts were cooled under a load, which was chosen to bring six trial glasses near their measured densities. So fast a quench leaves more disorder than a real glass has, and the composition may really crystallise or unmix. VASP then calculated the cells in r²SCAN+rVV10 at one k-point, without spin. A cell counts as relaxed if no force is over 0.15 eV/Å. A learned potential proposes how the ions follow a strain or a field, and directions in which it slides are pinned. That can leave one cell's modulus a fifth too high. The moduli are Voigt's averages, an upper bound. Neighbours are counted within 0.4 Å of the sum of their covalent radii but not across four-membered rings, and their means are over the atoms. The mean bond length averages each kind of bond's median. The formation energy is from the elements' crystals and molecules, whose runs had their own cutoff and k-meshes, with no correction. The electrons' responses are plain r²SCAN's. The spectrum is of independent electrons on a finer mesh, with the empty bands raised by HSE06's shift. Tauc's line is fitted where α is 100,000 to 400,000 per cm. The index is at 1550 nm, from that spectrum alone. The index leaves out the defects' absorption, below the Tauc gap or under 0.25 eV in r²SCAN. A nearly gapless cell's index can be a fifth from the others'.", "check_against_measurements": {"summary": "Against measurements on chalcogenide films and glasses, this method's mean error, and its root-mean-square error in a change, were: density 3% low and 4% (32 cases, and 1 with no value); Young's modulus 14% low and 20% (32 cases); index 7% high and 11% (18 cases); dielectric constant κ 4% high and 24% (8 cases, and 2 with no value); Tauc gap 22% low and 29% (27 cases). Over amorphous materials of all sorts, they were 1% high and 2% for 50 bond lengths, and 1% high and 13% for 53 coordination numbers. Between like materials the Tauc gap did no better than predicting no change. There were too few cases to judge dielectric constant κ. No formation energy or thermal conductivity was compared.", "properties": {"density": {"bar": "met", "least_change_taken_as_resolved": "10%"}, "Young's modulus": {"bar": "missed, with an error in a change of 20%, against a bar of 13% and 44% for predicting no change", "least_change_taken_as_resolved": "22%"}, "refractive index": {"bar": "missed, with an error in a change of 11%, against a bar of 3.5% and 22% for predicting no change", "least_change_taken_as_resolved": "13%"}, "mean bond length": {"bar": "missed, with an error in a change of 2.7% among films, against a bar of 2% and 22% for predicting no change", "least_change_taken_as_resolved": "4%"}, "mean coordination number": {"bar": "missed, with an error in a change of 13% (15% among films), against a bar of 10% and 69% for predicting no change", "least_change_taken_as_resolved": "17%"}}, "failed": {"Tauc gap, between like materials": "an error in a change of 29%, against a bar of 9% and 24% for predicting no change"}}, "atoms_in_the_cell": {"Ge": 14, "In": 18, "Se": 68}, "density_g_per_cm3": 4.836, "youngs_modulus_gpa": 20.157, "mean_coordination": 2.9, "mean_bond_length_angstrom": 2.525, "formation_energy_ev_per_atom": -0.312, "bulk_modulus_gpa": 17.524, "shear_modulus_gpa": 7.704, "failures": [], "structure_from_the_learned_potential": {"cubic_cell_side_angstrom": 14.255, "positions_angstrom": {"Ge": [[11.766, 3.867, 9.7], [6.032, 8.774, 4.638], [0.641, 10.026, 11.115], [8.071, 6.746, 2.522], [7.182, 13.617, 10.587], [10.42, 1.089, 2.053], [6.829, 0.464, 2.953], [9.238, 9.536, 0.429], [3.798, 4.427, 6.69], [9.714, 13.482, 8.162], [11.803, 1.997, 7.375], [2.93, 5.209, 13.737], [12.523, 4.054, 2.79], [0.151, 0.291, 5.566]], "In": [[11.316, 3.22, 13.57], [7.519, 8.534, 11.928], [2.29, 11.882, 6.521], [12.885, 7.306, 9.999], [0.615, 11.344, 3.141], [5.557, 6.238, 9.505], [2.014, 8.339, 4.384], [6.604, 3.892, 4.476], [12.997, 0.418, 1.85], [1.13, 8.15, 0.918], [0.968, 1.843, 13.181], [8.693, 10.413, 5.877], [6.128, 5.619, 13.56], [3.563, 13.995, 12.734], [10.692, 10.643, 10.675], [5.595, 1.927, 8.305], [12.66, 10.975, 0.245], [2.98, 3.106, 10.361]], "Se": [[7.08, 10.041, 9.897], [0.113, 2.594, 2.447], [12.426, 1.581, 9.64], [9.346, 1.693, 0.058], [7.85, 12.32, 7.413], [8.991, 13.79, 3.21], [11.576, 12.332, 8.939], [4.073, 7.169, 13.001], [0.498, 10.1, 5.575], [4.0, 4.242, 4.4], [2.739, 9.664, 2.222], [7.416, 6.01, 11.233], [12.801, 1.109, 13.252], [10.477, 8.155, 9.272], [13.084, 11.373, 11.929], [2.999, 2.41, 7.707], [10.399, 3.883, 7.724], [5.563, 2.801, 10.735], [11.181, 7.911, 6.967], [2.732, 10.989, 10.661], [8.366, 11.849, 11.632], [11.222, 9.962, 5.912], [1.93, 0.691, 10.924], [1.646, 5.673, 1.371], [2.865, 12.798, 4.068], [6.925, 2.664, 2.213], [1.004, 8.027, 12.495], [4.675, 11.8, 7.681], [8.664, 0.9, 9.607], [12.992, 5.853, 4.423], [13.672, 5.091, 9.056], [10.575, 4.657, 11.524], [6.054, 4.738, 7.447], [4.035, 9.088, 5.824], [13.64, 2.501, 5.97], [10.2, 11.674, 0.588], [8.352, 5.502, 0.569], [4.989, 13.562, 9.279], [13.002, 13.163, 4.235], [5.434, 13.282, 1.626], [1.103, 5.864, 4.568], [10.609, 2.896, 3.662], [5.753, 7.295, 2.823], [8.597, 5.664, 4.567], [6.916, 9.397, 0.048], [6.809, 12.808, 14.084], [10.531, 0.368, 6.273], [7.074, 1.682, 6.129], [12.969, 7.487, 12.598], [10.089, 8.647, 12.535], [3.827, 11.412, 12.683], [2.717, 0.979, 0.551], [0.25, 12.717, 0.872], [6.265, 0.448, 12.605], [11.97, 5.199, 0.828], [1.338, 4.273, 12.163], [0.111, 9.214, 9.013], [3.012, 6.005, 9.751], [9.808, 8.367, 2.422], [7.076, 10.717, 3.897], [0.702, 13.581, 7.625], [4.626, 3.654, 14.19], [2.319, 6.11, 7.46], [5.957, 8.615, 8.31], [13.219, 9.146, 1.982], [7.481, 7.876, 6.51], [2.065, 0.754, 4.195], [5.676, 0.142, 5.016]]}}, "structure_relaxed_by_dft": {"cubic_cell_side_angstrom": 14.265, "positions_angstrom": {"Ge": [[11.782, 3.892, 9.728], [6.089, 8.742, 4.644], [0.654, 10.089, 11.09], [8.21, 6.693, 2.511], [7.095, 13.571, 10.566], [10.376, 1.072, 2.131], [6.729, 0.477, 2.922], [9.231, 9.554, 0.453], [3.788, 4.416, 6.662], [9.653, 13.505, 8.235], [11.75, 1.962, 7.424], [2.968, 5.214, 13.716], [12.494, 4.116, 2.871], [0.073, 0.209, 5.59]], "In": [[11.332, 3.292, 13.65], [7.532, 8.523, 11.978], [2.27, 11.805, 6.484], [12.894, 7.343, 9.967], [0.655, 11.288, 3.099], [5.566, 6.235, 9.526], [2.062, 8.266, 4.284], [6.615, 3.894, 4.482], [13.075, 0.409, 1.909], [1.204, 8.203, 0.847], [0.95, 1.895, 13.136], [8.693, 10.524, 5.877], [6.178, 5.596, 13.563], [3.565, 14.043, 12.75], [10.663, 10.59, 10.74], [5.683, 1.941, 8.333], [12.675, 10.982, 0.271], [2.982, 3.155, 10.333]], "Se": [[7.114, 10.017, 9.915], [0.084, 2.648, 2.546], [12.425, 1.586, 9.685], [9.375, 1.636, 0.092], [7.777, 12.393, 7.431], [8.908, 13.808, 3.231], [11.496, 12.364, 9.048], [4.132, 7.112, 12.864], [0.53, 10.015, 5.514], [3.985, 4.181, 4.361], [2.842, 9.703, 2.182], [7.479, 6.004, 11.22], [12.77, 1.121, 13.408], [10.447, 8.152, 9.261], [13.065, 11.343, 11.953], [3.055, 2.381, 7.695], [10.357, 3.856, 7.772], [5.56, 2.87, 10.756], [11.172, 8.035, 6.923], [2.742, 11.075, 10.635], [8.309, 11.861, 11.672], [11.255, 10.135, 5.986], [1.916, 0.724, 10.922], [1.777, 5.739, 1.387], [2.853, 12.832, 4.05], [6.973, 2.672, 2.153], [1.08, 8.08, 12.432], [4.656, 11.776, 7.633], [8.567, 0.927, 9.638], [12.95, 5.781, 4.604], [13.675, 5.091, 9.01], [10.623, 4.705, 11.577], [6.041, 4.8, 7.39], [4.072, 8.982, 5.808], [13.56, 2.432, 5.951], [10.2, 11.694, 0.606], [8.46, 5.511, 0.513], [4.894, 13.559, 9.231], [12.979, 13.087, 4.205], [5.352, 13.284, 1.612], [1.056, 5.807, 4.537], [10.49, 2.968, 3.654], [5.886, 7.13, 2.905], [8.775, 5.513, 4.515], [6.904, 9.399, 0.092], [6.777, 12.844, 14.092], [10.522, 0.312, 6.329], [7.14, 1.691, 6.102], [13.086, 7.422, 12.574], [10.107, 8.611, 12.623], [3.82, 11.447, 12.679], [2.655, 1.023, 0.559], [0.299, 12.719, 0.857], [6.24, 0.483, 12.583], [12.075, 5.263, 0.887], [1.325, 4.336, 12.149], [0.093, 9.278, 8.983], [2.996, 6.05, 9.683], [9.842, 8.404, 2.458], [7.032, 10.728, 3.877], [0.669, 13.503, 7.621], [4.642, 3.643, 14.245], [2.279, 6.095, 7.392], [6.009, 8.625, 8.282], [13.286, 9.124, 1.978], [7.617, 7.984, 6.534], [2.021, 0.75, 4.282], [5.613, 0.247, 5.023]]}}, "run_times": ["melt and quench on a learned NEP in LAMMPS, and an anneal on PET-MAD-S 1.6, 6 runs (100 atoms): 791 to 1,781 s each on 4 vCPUs (AMD EPYC, Intel Xeon).", "r²SCAN+rVV10 relaxation in VASP, 6 runs (100 atoms): 682 to 3,829 s each on 16 vCPUs (AMD EPYC).", "r²SCAN response to a field in VASP, with no result, 2 runs: 74 to 147 s each on 16 vCPUs (AMD EPYC, Intel Xeon).", "r²SCAN+rVV10 elastic constants in VASP, 6 runs (100 atoms): 590 to 1,634 s each on 16 vCPUs (AMD EPYC, Intel Xeon).", "HSE06 levels in VASP, 4 runs (100 atoms): 178 to 1,518 s each on 16 vCPUs (AMD EPYC, Intel Xeon).", "r²SCAN optical spectrum in VASP, 4 runs (100 atoms): 336 to 617 s each on 16 vCPUs (AMD EPYC, Intel Xeon).", "r²SCAN response to a field in VASP, 2 runs (100 atoms): 1,896 to 2,438 s each on 16 vCPUs (AMD EPYC).", "r²SCAN+rVV10 force constants in VASP, 2 runs (100 atoms): 602 to 703 s each on 16 vCPUs (AMD EPYC)."]}